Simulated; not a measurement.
{"material": "an amorphous solid of 20.0% Na₂O, 80.0% SiO₂ by moles", "nominal_atomic_percent": {"Na": 13.33, "O": 60.0, "Si": 26.67}, "how_its_cells_were_made": "The learned potential PET-MAD-S 1.6 cooled 6 melts of about 100 atoms (starting temperature 3900 to 4400 K) at 85 to 96 K/ps, with its pressure corrected to DFT's, to 45% of their starting temperature, and then to 300 K in a few ps. VASP, in r²SCAN+rVV10 without spin, then relaxed each glass's atoms and volume at 0 K. Springs kept the hot anions from pairing. So fast a quench leaves more disorder than a real glass has, and the composition may really crystallise or unmix.", "cell": "Number 2 of 6. One cell's values scatter about the glass's.", "atoms_in_the_cell": {"Na": 14, "O": 61, "Si": 27}, "structure": {"method": "A learned potential's quench, last relaxed in r²SCAN+rVV10 by our DFT code.", "cubic_cell_side_angstrom": 11.433, "positions_angstrom": {"Na": [[9.73, 11.12, 10.73], [4.97, 8.81, 8.91], [11.12, 8.22, 7.88], [6.83, 11.43, 10.04], [10.2, 10.76, 5.67], [7.39, 9.52, 1.01], [9.56, 2.38, 0.83], [1.89, 5.52, 9.43], [0.91, 0.67, 0.25], [9.86, 5.55, 7.98], [1.96, 8.49, 0.2], [5.22, 3.62, 3.7], [6.55, 1.24, 1.2], [10.54, 8.36, 10.69]], "O": [[10.76, 1.85, 10.47], [0.13, 0.44, 7.41], [3.22, 0.24, 0.77], [0.44, 4.26, 0.8], [7.92, 9.42, 10.23], [7.62, 2.03, 10.74], [8.82, 7.38, 2.77], [9.79, 8.71, 6.22], [1.36, 9.95, 2.97], [10.0, 6.03, 0.9], [8.5, 0.14, 1.48], [3.74, 11.23, 7.51], [4.49, 3.17, 6.59], [11.37, 7.88, 2.28], [2.89, 0.74, 3.29], [2.49, 4.52, 7.49], [6.3, 7.93, 2.6], [0.64, 6.3, 7.63], [10.73, 5.68, 3.47], [7.34, 4.61, 10.02], [10.11, 10.05, 3.03], [2.98, 4.85, 0.65], [1.62, 9.73, 7.53], [1.89, 0.19, 9.37], [4.54, 0.38, 9.95], [11.1, 10.03, 9.28], [7.04, 6.0, 4.21], [9.05, 3.11, 8.76], [3.94, 8.75, 6.6], [11.43, 9.95, 0.68], [2.63, 10.46, 5.18], [1.9, 2.18, 6.42], [0.57, 0.51, 4.53], [2.71, 6.53, 5.87], [0.72, 6.63, 10.92], [10.89, 1.09, 2.33], [3.9, 7.38, 1.33], [6.61, 7.17, 9.45], [10.68, 4.56, 10.06], [5.38, 6.64, 6.14], [4.99, 5.59, 2.36], [5.32, 5.02, 8.45], [8.07, 6.57, 6.55], [7.47, 8.83, 7.66], [4.15, 7.67, 4.07], [0.82, 4.78, 5.43], [2.19, 2.46, 1.46], [4.76, 2.19, 2.1], [3.29, 2.25, 8.65], [1.8, 4.68, 3.0], [9.28, 7.38, 9.08], [5.12, 5.72, 10.99], [6.68, 4.36, 6.24], [9.33, 0.9, 4.08], [0.11, 2.99, 8.13], [5.69, 10.72, 0.55], [11.22, 3.16, 3.54], [6.52, 2.71, 8.35], [10.7, 2.2, 5.71], [3.64, 9.47, 10.62], [7.49, 8.47, 4.92]], "Si": [[8.31, 8.24, 6.38], [3.41, 1.41, 1.9], [6.15, 5.66, 9.73], [7.48, 7.48, 3.64], [0.76, 10.8, 8.49], [10.25, 6.73, 2.36], [7.95, 8.22, 9.17], [10.86, 1.66, 4.08], [6.8, 5.91, 5.82], [10.55, 3.01, 9.44], [5.74, 3.78, 7.45], [11.2, 5.45, 11.34], [3.37, 0.64, 8.89], [4.03, 7.4, 5.68], [1.86, 4.02, 1.51], [4.24, 5.8, 0.88], [7.63, 3.05, 9.55], [9.58, 0.13, 2.62], [11.42, 9.52, 2.19], [2.95, 10.07, 6.68], [1.58, 5.6, 6.61], [4.28, 10.76, 11.28], [0.42, 4.58, 3.89], [0.32, 1.96, 6.88], [2.99, 3.01, 7.26], [1.85, 11.15, 3.95], [4.83, 7.24, 2.69]]}}, "density": {"method": "The volume that VASP's r²SCAN+rVV10 gave after the learned potential's quench.", "known_error": "It was 4% from the measured density (root mean square) in 45 oxide glasses and dense films.", "g_per_cm3": 2.28}, "thermal_conductivity": {"method": "Calculated by the harmonic theory of Allen and Feldman, in r²SCAN+rVV10 without spin, by our plane-wave PAW DFT code. That relaxed the cell's atoms again at its volume, to 0.003 eV/Å, and found its force constants by perturbation theory, at 500 eV and Γ. They were interpolated to 4×4×4 wavevectors, with the long-ranged forces of the Born charges. A mode's diffusivity sums its couplings to the others by the heat flux, and we gave that sum's delta function a Gaussian's standard deviation of 1.3 meV, which is four spacings of the lower half of the modes. The modes have Bose–Einstein statistics, and the structure is frozen at every temperature. Anharmonicity, the long free paths of sound waves, any electrons' heat and a film's interfaces are left out.", "known_error": "It usually reads low, and it failed its check on films. For about 55 bulk oxide glasses at room temperature, it gave a median 0.8 of the measured value, and 0.65 to 1.1 for eight in ten. About a quarter of those were measured as diffusivities, which we multiplied by our own heat capacities. For 19 oxide and nitride films the median was 0.8 too, but that range was 0.5 to 1.6, and it predicted the changes between one laboratory's films no better than assuming none. In–Zn and In–Ga–Zn oxides read 0.45 to 0.75, and no oxide of Hf or Zr could be checked. Other temperatures are nearly unchecked, and the cold values can be much lower still, as Si₃N₄'s was at 100 K.", "at_300_k_w_per_m_k": 0.763, "along_x_y_and_z_at_300_k_w_per_m_k": [0.692, 0.77, 0.826], "by_temperature_w_per_m_k": {"100 K": 0.417, "150 K": 0.557, "200 K": 0.65, "250 K": 0.714, "300 K": 0.763, "400 K": 0.829, "500 K": 0.871, "600 K": 0.898}}, "dielectric_response": {"method": "Perturbation theory in r²SCAN+rVV10 by our DFT code, on a shifted 2×2×2 mesh, with the ions' part from the harmonic modes at Γ. One soft mode can dominate that part in a cell.", "known_error": "These weren't themselves checked against measurements. In 356 oxide cells both constants were a median 2% above those of a method in VASP, whose static constant erred by about 25% against measured oxides. That one was 1.6 to 1.8 times too high for five of nine films with much La or Zr, and only 0.4 to 0.6 of the four highest measured constants, those of Nb₂O₅, SrTa₂O₆, LaLuO₃ and a bismuth borate.", "electronic_dielectric_constant": 2.16, "static_dielectric_constant": 5.25, "mean_born_charges_e": {"Na": 1.06, "O": -1.58, "Si": 3.02}}, "run_times": ["r²SCAN+rVV10 relaxation, perturbation theory with a field and Allen–Feldman sums in our DFT code (102 atoms): 483 s on 16 vCPUs (AMD EPYC)."]}